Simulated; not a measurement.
{"material": "amorphous Zn₆₀In₄₀ oxide", "nominal_atomic_percent": {"In": 18.18, "O": 54.55, "Zn": 27.27}, "how_its_cells_were_made": "The learned potential PET-MAD-S 1.6 cooled 6 melts of about 99 atoms (starting temperature 2600 to 3300 K) at 57 to 190 K/ps, with its pressure corrected to DFT's, to 45% of their starting temperature, and then to 300 K in a few ps. VASP, in r²SCAN+rVV10 without spin, then relaxed each glass's atoms and volume at 0 K. Springs kept the hot anions from pairing. So fast a quench leaves more disorder than a real glass has, and the composition may really crystallise or unmix.", "cell": "Number 5 of 6. One cell's values scatter about the glass's.", "atoms_in_the_cell": {"In": 18, "O": 54, "Zn": 27}, "structure": {"method": "A learned potential's quench, last relaxed in r²SCAN+rVV10 by our DFT code.", "cubic_cell_side_angstrom": 10.748, "positions_angstrom": {"In": [[7.41, 1.43, 0.28], [5.84, 0.27, 6.94], [7.46, 2.52, 5.48], [2.17, 0.49, 8.23], [1.33, 0.5, 2.33], [0.8, 2.54, 5.45], [6.84, 7.68, 2.48], [5.13, 8.01, 5.15], [0.16, 8.36, 8.12], [6.11, 4.38, 0.49], [7.88, 7.23, 10.36], [9.43, 1.79, 7.83], [6.73, 4.97, 4.29], [3.92, 2.94, 3.44], [7.79, 7.0, 7.15], [9.4, 2.33, 2.69], [3.13, 8.45, 7.19], [2.55, 5.72, 6.09]], "O": [[8.25, 6.34, 3.5], [0.72, 4.67, 5.56], [0.07, 9.72, 1.47], [9.35, 10.54, 7.03], [7.59, 4.94, 6.26], [1.73, 6.92, 7.79], [3.21, 4.27, 7.48], [4.59, 6.84, 6.95], [0.68, 10.19, 9.3], [5.64, 3.9, 9.27], [5.72, 9.18, 3.36], [9.61, 9.26, 4.27], [9.23, 3.9, 8.38], [0.88, 2.07, 7.57], [4.37, 9.81, 5.97], [0.91, 7.67, 10.3], [7.97, 0.67, 2.19], [1.39, 9.69, 6.78], [3.34, 7.55, 2.0], [10.63, 4.07, 2.45], [7.15, 2.04, 7.51], [4.54, 0.92, 3.09], [9.42, 6.02, 0.41], [7.82, 3.33, 3.57], [6.4, 9.76, 8.44], [0.04, 1.22, 3.96], [6.39, 6.37, 0.87], [2.9, 7.54, 5.1], [5.51, 6.5, 3.77], [8.79, 0.74, 9.68], [4.96, 4.24, 2.16], [6.97, 0.51, 5.14], [9.79, 6.88, 6.43], [1.98, 9.94, 3.85], [2.9, 4.82, 3.99], [7.99, 3.41, 0.54], [0.96, 4.39, 10.1], [7.12, 8.31, 5.77], [4.16, 1.36, 7.51], [5.51, 8.86, 0.58], [2.46, 2.37, 1.96], [5.43, 3.35, 5.06], [0.37, 6.95, 3.07], [9.5, 2.78, 5.92], [8.92, 8.14, 8.78], [2.79, 2.01, 5.08], [5.41, 1.14, 10.61], [2.76, 1.97, 9.75], [3.77, 5.93, 10.05], [2.86, 10.36, 1.06], [8.44, 8.4, 1.32], [3.38, 9.56, 8.99], [10.65, 1.71, 1.07], [6.94, 6.12, 8.81]], "Zn": [[1.89, 6.13, 9.71], [3.95, 5.88, 2.73], [9.71, 4.8, 6.51], [9.16, 9.83, 2.46], [1.02, 5.14, 3.59], [9.72, 7.3, 4.52], [3.64, 1.38, 0.74], [2.01, 8.03, 3.41], [2.02, 9.22, 10.52], [10.58, 7.68, 1.18], [9.25, 5.39, 2.2], [4.51, 7.28, 0.31], [8.29, 9.85, 5.56], [0.42, 10.11, 5.13], [3.48, 0.16, 4.64], [8.27, 9.96, 8.56], [6.34, 0.32, 3.3], [4.82, 5.64, 8.46], [4.04, 2.94, 6.36], [4.62, 2.32, 9.13], [1.12, 3.31, 0.94], [7.26, 4.06, 8.14], [1.88, 3.43, 8.69], [9.69, 4.46, 10.12], [4.25, 9.43, 2.05], [10.37, 0.17, 10.69], [5.11, 9.96, 9.84]]}}, "density": {"method": "The volume that VASP's r²SCAN+rVV10 gave after the learned potential's quench.", "known_error": "It was 4% from the measured density (root mean square) in 45 oxide glasses and dense films.", "g_per_cm3": 6.28}, "thermal_conductivity": {"method": "Calculated by the harmonic theory of Allen and Feldman, in r²SCAN+rVV10 without spin, by our plane-wave PAW DFT code. That relaxed the cell's atoms again at its volume, to 0.003 eV/Å, and found its force constants by perturbation theory, at 500 eV and Γ. They were interpolated to 4×4×4 wavevectors, with the long-ranged forces of the Born charges. A mode's diffusivity sums its couplings to the others by the heat flux, and we gave that sum's delta function a Gaussian's standard deviation of 0.97 meV, which is four spacings of the lower half of the modes. The modes have Bose–Einstein statistics, and the structure is frozen at every temperature. Anharmonicity, the long free paths of sound waves, any electrons' heat and a film's interfaces are left out.", "known_error": "It usually reads low, and it failed its check on films. For about 55 bulk oxide glasses at room temperature, it gave a median 0.8 of the measured value, and 0.65 to 1.1 for eight in ten. About a quarter of those were measured as diffusivities, which we multiplied by our own heat capacities. For 19 oxide and nitride films the median was 0.8 too, but that range was 0.5 to 1.6, and it predicted the changes between one laboratory's films no better than assuming none. In–Zn and In–Ga–Zn oxides read 0.45 to 0.75, and no oxide of Hf or Zr could be checked. Other temperatures are nearly unchecked, and the cold values can be much lower still, as Si₃N₄'s was at 100 K.", "at_300_k_w_per_m_k": 0.784, "along_x_y_and_z_at_300_k_w_per_m_k": [0.788, 0.776, 0.787], "by_temperature_w_per_m_k": {"100 K": 0.466, "150 K": 0.598, "200 K": 0.686, "250 K": 0.744, "300 K": 0.784, "400 K": 0.831, "500 K": 0.856, "600 K": 0.87}}, "dielectric_response": {"method": "Perturbation theory in r²SCAN+rVV10 by our DFT code, on a shifted 2×2×2 mesh, with the ions' part from the harmonic modes at Γ. One soft mode can dominate that part in a cell.", "known_error": "These weren't themselves checked against measurements. In 356 oxide cells both constants were a median 2% above those of a method in VASP, whose static constant erred by about 25% against measured oxides. That one was 1.6 to 1.8 times too high for five of nine films with much La or Zr, and only 0.4 to 0.6 of the four highest measured constants, those of Nb₂O₅, SrTa₂O₆, LaLuO₃ and a bismuth borate.", "electronic_dielectric_constant": 4.54, "static_dielectric_constant": 15.3, "mean_born_charges_e": {"In": 3.2, "O": -2.13, "Zn": 2.12}}, "notes_on_the_results": {"remarks": ["1 of the 6 melts showed Bragg peaks at first, and ended amorphous only when cooled again, faster."]}, "run_times": ["r²SCAN+rVV10 relaxation, perturbation theory with a field and Allen–Feldman sums in our DFT code (99 atoms): 667 s on 16 vCPUs (AMD EPYC)."]}